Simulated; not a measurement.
{"formula": "Ag8Ga2Al", "space_group": "C2/m", "property": "electric field gradients and quadrupole couplings", "method": {"name": "r²SCAN", "program": "dft", "known_error": "In our tests on 74 crystals, 83 quadrupole couplings of various elements lay typically 10% from the measured ones, and within 25% four times in five, though small ones can be far off."}, "notes": ["The gradients are for atoms at rest. Vzz is the tensor's principal value of largest size. A coupling is the size of eQVzz/h, for the isotope's tabulated quadrupole moment Q (Stone, IAEA, INDC(NDS)-0833, 2021). A site's number counts its element's sites in the structure's order."], "caution": "Some of these results are doubtful; see the notes after them.", "structure": {"cell": {"a": 14.653, "b": 4.117, "c": 6.343, "beta": 105}, "sites": [["Ag", "4i", 0.0918, 0, 0.4514], ["Ag", "4i", 0.1799, 0, 0.9188], ["Ag", "4i", 0.3603, 0, 0.8045], ["Ag", "4i", 0.454, 0, 0.2635], ["Ga", "4i", 0.2771, 0, 0.3576], ["Al", "2a", 0, 0, 0]], "relaxed_in": "r²SCAN", "starting_structure": "a calculated one from the Alexandria database"}, "values": {"sites": {"Ag1": {"Vzz_1e21_V_per_m2": 1.4, "asymmetry": 0.85}, "Ag2": {"Vzz_1e21_V_per_m2": 1.67, "asymmetry": 0.34}, "Ag3": {"Vzz_1e21_V_per_m2": -1.83, "asymmetry": 0.77}, "Ag4": {"Vzz_1e21_V_per_m2": 1.87, "asymmetry": 0.29}, "Ga": {"Vzz_1e21_V_per_m2": -2.15, "asymmetry": 0.43, "isotope": "69Ga", "quadrupole_coupling_size_MHz": 8.9, "highest_NQR_line_MHz": 4.59}, "Al": {"Vzz_1e21_V_per_m2": -0.21, "asymmetry": 0.78, "Vzz_axis": "at 28° to its shortest bond (to Ag)", "isotope": "27Al", "quadrupole_coupling_size_MHz": 0.745, "highest_NQR_line_MHz": 0.204}}}, "ground_state": {"method": "r²SCAN", "program": "dft", "energy_above_hull_meV_per_atom": 34, "magnetic_order": "none"}, "notes_on_the_results": {"notes": ["At Al, a coarser mesh of k-points changes the gradient by 24%.", "By Löwdin's projections, Al's p orbital along the axis of Vzz holds 0.93 electrons, and the two across it 0.89 each on average. These counts move charge from anions to cations, so they compare only between sites with like neighbours, and to about 0.03 electron. In our tests an imbalance of under 0.2 electron followed the gradient poorly.", "At Ag1, Ag2, Ag3, Ag4 and Ga, a coarser mesh of k-points may change the gradient by up to a quarter, or by 0.04 × 10²¹ V/m² where it is small.", "Where the asymmetry is near 1, Vzz's sign and axis say little."]}, "run_times": {"this_property": ["r²SCAN single point with electric field gradients, 2 runs (11 atoms): 14 s (540 k-points) and 23 s (1,080 k-points) on 16 vCPUs (AMD EPYC).", "r²SCAN single point (11 atoms, 540 k-points): 23 s on 16 vCPUs (AMD EPYC).", "Together these used 16 vCPU-minutes."]}}